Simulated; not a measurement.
{"formula": "VS", "space_group": "P6_3/mmc", "property": "phonon spectrum", "method": {"name": "harmonic phonons by finite displacements in r²SCAN", "program": "The DFT code for the forces and phonopy 4.13 for the interpolation, with our own scripts for the force constants and sums", "known_error": "In our tests of r²SCAN on magnetic insulators, mostly with a U, the highest optical frequency at Γ, without any longitudinal shift, was typically 1% from the measured one and at worst 35% (17 crystals), and the entropy, which lacks the spins' part, up to 22% too low (4)."}, "notes": ["The force constants are from frozen waves at 12 distinct wavevectors, on a superlattice that is at least 11 Å across.", "In its magnetic state the force constants repeat in a cell 2 times the primitive one, in which modes are counted.", "The LO–TO splitting is from Born charges and ε∞ found by perturbation theory with PBEsol+U, on the crystal as relaxed in PBEsol+U, with a U of 2.4 eV on V, so the longitudinal modes and the highest frequency are less sure than the rest.", "The modes are counted in a larger cell than the crystal's primitive one, and each wave holds several of the crystal's own. So Γ, the zone's boundary and a wave that doubles the cell are here the larger cell's, and no frequency counts as the crystal's value at one of those.", "The sums over the modes are given whether or not the crystal survives to each temperature, and leave out anharmonicity, thermal expansion and the spins' part.", "An instability between the calculated wavevectors could be missed, as could a weak one to a uniform strain.", "The Debye temperature is that of a Debye spectrum with the same mean frequency, and can lie far from the usual one, which rests on the sound waves.", "The dispersion's lines are in the reciprocal axes of the conventional cell, and run from Γ up to the wave that doubles the cell in which modes are counted, so each point also has the modes that are folded onto it. A point with * is interpolated, which is least sure for the lowest branches, and can make a real mode imaginary. At ζ = 0 the longitudinal modes have their shift for that direction. The moments make some equivalent directions unlike. Each line is only one of those, and its indices don't say which.", "Wavevectors q are in the reciprocal axes of the conventional cell.", "The remaining notes are on the crystal's structure and ground state.", "A non-collinear magnetic order, of which none was calculated, may be lower.", "r²SCAN can choose the wrong magnetic order, or give one to a crystal that really has none."], "caution": "The crystal's structure or ground state is in some doubt; see the notes after the results.", "values": {"has_imaginary_modes": false, "highest_frequency_cm-1": 372, "dispersion_in_the_larger_cell_cm-1": {"(ζ, 0, 0)": {"ζ = 0": [0, 0, 0, 131, 140, 178, 195, 204, 206, 233, 234, 238, 268, 273, 280, 289, 292, 308, 318, 329, 333, 355, 357, 367], "ζ = 1/8*": [45, 65, 78, 142, 147, 174, 187, 202, 206, 222, 225, 227, 270, 278, 291, 295, 302, 309, 317, 329, 331, 349, 351, 363], "ζ = 1/4*": [86, 117, 139, 161, 162, 170, 173, 187, 201, 206, 209, 224, 273, 280, 296, 309, 313, 314, 318, 324, 329, 339, 344, 355], "ζ = 3/8*": [114, 122, 129, 135, 178, 184, 189, 194, 201, 209, 212, 229, 273, 277, 288, 294, 306, 309, 328, 332, 339, 340, 344, 349], "ζ = 1/2": [108, 108, 125, 125, 183, 183, 196, 196, 216, 216, 227, 227, 274, 274, 283, 283, 304, 304, 329, 329, 343, 343, 348, 348]}, "(ζ, ζ, 0)": {"ζ = 0": [0, 0, 0, 131, 140, 178, 195, 204, 206, 233, 235, 238, 268, 273, 280, 289, 292, 308, 318, 327, 333, 352, 357, 371], "ζ = 1/6*": [104, 104, 133, 133, 171, 171, 177, 177, 195, 195, 220, 220, 274, 274, 304, 304, 314, 314, 318, 318, 334, 334, 356, 356], "ζ = 1/4*": [86, 117, 139, 161, 162, 170, 173, 187, 201, 206, 209, 224, 273, 280, 296, 309, 313, 314, 318, 324, 329, 339, 344, 355], "ζ = 1/3*": [106, 133, 149, 158, 162, 171, 173, 184, 192, 198, 203, 231, 273, 288, 303, 306, 314, 314, 325, 325, 329, 332, 338, 354], "ζ = 1/2": [108, 108, 125, 125, 183, 183, 196, 196, 216, 216, 227, 227, 274, 274, 283, 283, 304, 304, 329, 329, 343, 343, 348, 348]}, "(0, 0, ζ)": {"ζ = 0": [0, 0, 0, 131, 140, 178, 195, 204, 206, 233, 234, 238, 273, 279, 289, 292, 308, 312, 318, 326, 333, 352, 357, 357], "ζ = 1/8*": [34, 35, 46, 134, 143, 178, 195, 197, 199, 227, 227, 236, 279, 283, 293, 297, 307, 312, 319, 327, 332, 351, 355, 356], "ζ = 1/4*": [68, 69, 91, 143, 151, 177, 181, 182, 196, 213, 215, 223, 289, 290, 304, 305, 307, 314, 319, 328, 329, 349, 351, 353], "ζ = 3/8*": [100, 101, 132, 154, 155, 158, 170, 174, 195, 197, 203, 204, 297, 299, 304, 310, 315, 319, 321, 325, 329, 344, 346, 349], "ζ = 1/2": [129, 129, 131, 131, 166, 166, 167, 167, 184, 184, 199, 199, 302, 302, 307, 307, 320, 320, 324, 324, 334, 334, 347, 347]}}, "density_of_states": {"bin_width_cm-1": 20, "percent_of_modes": [0, 0, 0, 1, 2, 3, 6, 7, 8, 9, 9, 4, 0, 3, 10, 12, 15, 9, 0]}, "mean_frequency_cm-1": 243, "mean_frequency_by_element_cm-1": {"V": 202, "S": 285}, "debye_temperature_of_the_mean_frequency_K": 466, "widest_gap_cm-1": 30, "branch_groups": [{"branches": 12, "range_cm-1": [0, 238], "kinetic_energy_percent": {"V": 80, "S": 20}}, {"branches": 12, "range_cm-1": [268, 372], "kinetic_energy_percent": {"S": 80, "V": 20}}], "zero_point_energy_meV_per_atom": 45.2, "vibrational_free_energy_meV_per_atom": {"50 K": 45, "100 K": 44, "200 K": 32, "298 K": 12, "600 K": -92, "1000 K": -288}, "vibrational_entropy_J_per_K_mol_atoms": {"50 K": 1.0, "100 K": 5.3, "200 K": 15.9, "298 K": 24.2, "600 K": 40.5, "1000 K": 53.0}, "isochoric_heat_capacity_J_per_K_mol_atoms": {"50 K": 2.9, "100 K": 10.6, "200 K": 19.2, "298 K": 22.1, "600 K": 24.2, "1000 K": 24.7}, "isochoric_specific_heat_at_298_K_J_per_g_K": 0.532, "mean_on_site_force_constant_N_per_m": {"V": 136, "S": 162}, "rms_displacement_along_one_axis_at_298_K_Å": {"V": 0.075, "S": 0.071}, "rms_displacement_along_one_axis_at_0_K_Å": {"V": 0.043, "S": 0.046}, "rms_displacement_by_axis_at_298_K_Å": {"V": {"c": 0.072, "perpendicular to c": 0.076}, "S": {"c": 0.074, "perpendicular to c": 0.07}}}, "measured": ["Measured: standard entropy 60.7 J/(mol K) (B8, 298 K)."], "structure": {"cell": {"a": 3.518, "c": 5.848}, "sites": [["V", "2a", 0, 0, 0], ["S", "2c", "1/3", "2/3", 0.25]], "relaxed_in": "r²SCAN", "starting_structure": "a calculated one from the Materials Project"}, "ground_state": {"method": "r²SCAN", "program": "dft", "energy_above_hull_meV_per_atom": 0, "magnetic_order": "antiferromagnetic"}, "notes_on_the_results": {"notes": ["At Γ the optical modes are at 131, 140, 178, 195, 204, 206, 233, 234, 238, 268, 273, 279, 289, 292, 308, 318, 326, 333, 352, 357 and 357 cm⁻¹. That is without the field of a longitudinal wave, with which the highest is 372 cm⁻¹.", "On the zone's boundary, where a wave doubles the cell, the lowest mode at each point is 88 cm⁻¹ at q = (1/4, 0, 0), 108 cm⁻¹ at q = (1/2, 0, 0), 118 cm⁻¹ at q = (1/4, 0, 1/2), 127 cm⁻¹ at q = (1/4, 1/4, 1/2), 129 cm⁻¹ at q = (0, 0, 1/2), 133 cm⁻¹ at q = (1/4, 1/4, 0) and 150 cm⁻¹ at q = (1/2, 0, 1/2). The softest has 66% of its kinetic energy on V and 34% on S, and moves the atoms mostly perpendicular to c. V moves furthest.", "The forces are those of its calculated antiferromagnetic order at 0 K.", "The remaining notes are on the crystal's structure and ground state.", "In its magnetic order, a distortion strains the crystal by up to 1.0% and shifts atoms by up to 0.09 Å, which is averaged out in the structure that is given.", "Without a U, the gap in r²SCAN of a compound with moments on an open d shell can be several times too narrow."]}, "run_times": {"this_property": ["r²SCAN single point, 48 runs (spin-polarised): from 10 s (16 atoms, 128 k-points) to 91 s (32 atoms, 64 k-points) on 16 vCPUs (AMD EPYC), summing to 37 min.", "PBEsol+U single point, 2 runs (16 atoms, spin-polarised): 7 s (36 k-points) and 27 s (150 k-points) on 4 vCPUs (Intel Xeon 6975P-C).", "PBEsol+U relaxation (16 atoms, 36 k-points, spin-polarised, 5 steps): 11 s on 4 vCPUs (AMD EPYC 9R45).", "PBEsol+U single point with band energies, 3 runs (16 atoms, 150 k-points, spin-polarised): from 15 s (bands at 20 k-points) to 25 s (bands at 74 k-points) on 4 vCPUs, summing to 61 s.", "PBEsol+U DFPT permittivity and Born charges with their ground state (16 atoms, 72 k-points, 8×8×8 k-mesh for the field's response in a reduced basis, spin-polarised): 2.5 min on 16 vCPUs (AMD EPYC).", "phonopy, phonon spectrum and thermal properties from given force constants (8 atoms): 2 s on 4 vCPUs (Intel Xeon).", "phonopy, phonon density of states from given force constants (8 atoms): 2 s on 4 vCPUs (Intel Xeon).", "phonopy, phonon dispersion from given force constants (8 atoms): 1 s on 4 vCPUs (Intel Xeon).", "Together these used 11 vCPU-hours."]}}